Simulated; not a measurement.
{"formula": "Cu2CdGeSe4", "space_group": "I-42m", "property": "surface energy and band edges", "of": {"face": "(1 0 1)", "terminations": ["half a plane of Cd, with Se at 0.69 Å beneath it as cut", "half a plane of Cd, with Se at 0.69 Å beneath it as cut"]}, "method": {"name": "r²SCAN on a slab, with HSE06 for the band edges that are marked so", "program": "dft", "known_error": "In our tests on ten faces, ionisation energies were on average 0.4 eV off in HSE06 and 0.8 in r²SCAN, and up to 1.1 and 1.7 too low (MgO), and seven faces' affinities 0.3 and 0.4 eV off on average, and up to 0.9 and 1.2; the surface energy is untested."}, "notes": ["The cut leaves half of one plane on each side, and a face that ends in a whole plane can have very different values.", "The cut breaks 5.5 Cd–Se (2.66 Å) and 5.5 Cu–Se (2.41 Å) bonds per nm², for the two new faces together.", "The slab's two sides end in the same planes, but their atoms may lie differently, so its energy and stress are their means, and any pair of numbers has one for each.", "The slab is bare and stoichiometric. A learned potential (PET-OMat) chose its cut and starting positions, from which r²SCAN relaxed it, with its middle held. A reconstruction may have been missed.", "The remaining notes are on the crystal's structure and ground state.", "r²SCAN puts Cu's and Ag's filled d levels too high, so such a compound's gap is typically 0.6 to 1.1 eV too narrow, and can close."], "caution": "Some of these results are doubtful; see the notes after them.", "structure": {"cell": {"a": 5.774, "c": 11.083}, "sites": [["Cu", "4d", 0, 0.5, 0.25], ["Cd", "2a", 0, 0, 0], ["Ge", "2b", 0, 0, 0.5], ["Se", "8i", 0.2306, 0.2306, 0.3647]], "relaxed_in": "r²SCAN", "starting_structure": "a calculated one from the Materials Project", "slab": {"atoms": 64, "thickness_A": 20.5, "surface_cell": {"a": 6.88, "b": 10.68, "gamma": 101.0}}}, "values": {"mean_surface_energy_J_per_m2": 0.49, "ionisation_energy_eV": [4.88, 4.84], "electron_affinity_eV": [4.72, 4.68], "ionisation_energy_hse06_eV": [5.38, 5.32], "electron_affinity_hse06_eV": [4.53, 4.47], "mean_tensile_surface_stress_averaged_over_directions_N_per_m": -0.2, "outer_atoms_move_out_from_slab_middle_A": [{"Cd": -1.34}, {"Cd": -1.21}]}, "ground_state": {"method": "r²SCAN", "program": "dft", "energy_above_hull_meV_per_atom": 3, "magnetic_order": "none"}, "notes_on_the_results": {"notes": ["Relaxing moves Cd atoms by up to 1.4 Å, so the values are of a face that has rearranged, and may no longer end as it was cut.", "Another cut of this face gives 0.52 J/m².", "The remaining notes are on the crystal's structure and ground state.", "Learned potentials relaxed some other structures of this formula and put them higher, and DFT didn't calculate them, so one may still be lower."]}, "run_times": {"this_property": ["The learned potential PET-OMat, first guess at the structure, which DFT may not use (8 atoms): 9 s on 4 vCPUs (AMD EPYC).", "The learned potential PET-OMat, screening and relaxations of candidate slabs, 4 runs (at most 128 atoms): from 41 s (1 face) to 3.4 min (12 faces) on 16 vCPUs, summing to 6.0 min.", "r²SCAN relaxation in a fixed cell, 9 runs (cell with vacuum): from 60 s (24 atoms, 16 k-points, 4 steps) to 35 min (64 atoms, 12 k-points, 6 steps) on 16 vCPUs, summing to 1.7 h.", "r²SCAN single point, 9 runs: from 12 s (8 atoms, 175 k-points) to 9.3 min (8 atoms, 1,120 k-points) on 4 vCPUs (AMD EPYC), summing to 17 min.", "r²SCAN single point, 16 runs: from 45 s (16 atoms, 105 k-points) to 14 min (64 atoms, 15 k-points, cell with vacuum) on 16 vCPUs, summing to 63 min.", "r²SCAN single point (64 atoms, 48 k-points, cell with vacuum): 7.7 min on 32 vCPUs (AMD EPYC).", "r²SCAN single point with band energies, 3 runs (cell with vacuum): from 3.6 min (32 atoms, 25 k-points, bands at 28 k-points) to 22 min (64 atoms, 15 k-points, bands at 18 k-points) on 16 vCPUs, summing to 37 min.", "r²SCAN single point with band energies, 2 runs (8 atoms, bands at 1 k-point): 10 s (75 k-points) and 12 s (5×5×5 k-mesh) on 4 vCPUs (AMD EPYC).", "HSE06 single point with band energies, 2 runs (8 atoms, 75 k-points): 29 s (bands at 1 k-point) and 59 s (bands at 3 k-points) on 16 vCPUs (AMD EPYC).", "HSE06 single point, 3 runs: from 38 s (8 atoms, 75 k-points) to 16 min (24 atoms, 9 k-points, cell with vacuum) on 16 vCPUs, summing to 21 min.", "HSE06 single point, 2 runs (48 atoms, 6 k-points, cell with vacuum): 23 min to 2.7 h each on 32 vCPUs (AMD EPYC).", "Together these used 167 vCPU-hours.", "These runs were for 5 cuts of its faces together."]}}